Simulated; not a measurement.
{"material": "amorphous P₀.₉Si₀.₁O₂.₄₅ on Si", "family": "amorphous insulators on silicon, germanium and other cubic channels", "design": {"channel": "Si", "host": "P", "guest": "Si", "share": 0.1, "nitrogen": 0}, "what": "one periodic stack of amorphous P₀.₉Si₀.₁O₂.₄₅ and Si(001), with two interfaces", "formula": "O104P32Si92", "method": "A stack is periodic, with two abrupt interfaces on Si(001), and has no native oxide, interlayer, hydrogen or fixed charge. The insulator has just enough extra anions to take the electrons of the faces' cut bonds. The insulator was melted and quenched between the faces by the learned potential PET-MAD, with every mass set to 25 u, under restraints that keep the channel whole, its back bonds free of anions, the anions apart and the film unpolarised. Then r²SCAN relaxed it for up to about eight steps at one k-point, with the channel's inner planes held, and lined up the two sides by the potentials at their atoms. The insulator's edges are medians over 6 cells of the glass alone, which PET-MAD quenched and r²SCAN relaxed. They are from PBE0 with 1/ε∞ of exact exchange, in one snapshot of PET-MAD's zero-point and 300 K vibrations. The channel's edges are HSE06's at r²SCAN's lattice, with the valence edge raised as spin–orbit coupling raises r²SCAN's. The code is our DFT code, but for the channel's lattice and spin–orbit shift and the glass's ε∞, which are VASP's.", "check_against_measurements": {"summary": "This method failed its check, against internal photoemission from one group on 12 channels and photoemission from seven groups on silicon. Between channels, a change in the insulator's conduction edge over the channel's valence edge was 0.68 eV off (root mean square), where 0.5 was allowed and predicting no change gives 0.70. A change of insulator was 0.69 eV off for electrons, against 0.64, and 0.87 for holes, against 0.92. Without silica, both were about twice as far off as predicting no change. Against internal photoemission, the conduction edges of insulators other than silica lay 0.5 eV too low on silicon, on average, and 0.5 eV too high on germanium. Barriers for holes were 0.7 eV too high on average, and Al₂O₃'s and HfO₂'s on silicon 0.9 to 2.3 eV too high. Nine of the alloy channels weren't compared, SiGe among them. The channel's gap, which the barrier for electrons subtracts, is unchecked, as are the density, the permittivity and the bonds.", "properties": {}}, "caveats": ["The potential feels no long-range field, and it sets where the ions near the interface end up, and so the interface's dipole. Melting eight pairs again in r²SCAN moved their mean barriers by up to 0.7 eV, and the standard errors leave that out.", "A stack has a gap if r²SCAN gives it over 0.3 eV at its one k-point. The others are averaged in, and the mean is unsound if they are the majority.", "By our own rule, a cell is partly crystallised if its cations' strongest Bragg peak is over half a perfect crystal's. Glassy ones have 0.15 to 0.4 of it, and some lie between.", "The hybrid's gaps of these glasses can miss those of real films by about 2 eV either way. Silica's is 9.9 eV against a measured 8.9 (Afanas'ev and Stesmans, 2000)."], "this_stack": {"electron_barrier_ev": null, "hole_barrier_ev": null, "r2scan_gap_at_one_k_point_ev": 0.143}, "mean_of_all_stacks": {"electron_barrier_ev": null, "hole_barrier_ev": null, "percent_with_a_gap": 30.0}, "partly_crystallised": false, "strongest_bragg_peak_of_the_cations": 0.213, "mean_atom_of_the_channel_faces": {"bonds_to_insulator_anions": 2.188, "bonds_to_insulator_cations": 0.062, "bonds_along_the_face": 0.0, "share_with_under_four_bonds": 0.0}, "largest_force_left_ev_angstrom": 0.316, "quench_ps": 13.8, "structure_from_learned_potential": {"lattice_angstrom": [[10.88, 0.0, 0.0], [0.0, 10.88, 0.0], [0.0, 0.0, 36.304]], "sites_fractional": [["Si", 0.0202, 0.0223, 0.3734], ["Si", 0.2096, 0.2352, 0.3698], ["Si", 0.9901, 0.483, 0.3746], ["Si", 0.2758, 0.7698, 0.3794], ["Si", 0.4774, 0.9819, 0.3767], ["Si", 0.7883, 0.2714, 0.3695], ["Si", 0.5781, 0.478, 0.3979], ["Si", 0.7285, 0.7194, 0.3775], ["Si", 0.1151, 0.377, 0.332], ["Si", 0.3703, 0.1261, 0.3394], ["Si", 0.1296, 0.8714, 0.34], ["Si", 0.3738, 0.6251, 0.3398], ["Si", 0.6254, 0.3786, 0.3402], ["Si", 0.8805, 0.1205, 0.3342], ["Si", 0.6214, 0.8691, 0.3407], ["Si", 0.8732, 0.622, 0.3382], ["Si", 0.9975, 0.2475, 0.2965], ["Si", 0.2498, 0.9984, 0.3006], ["Si", 0.9998, 0.7503, 0.3016], ["Si", 0.2526, 0.5035, 0.3004], ["Si", 0.4985, 0.2514, 0.3022], ["Si", 0.7456, 0.9944, 0.301], ["Si", 0.4962, 0.7475, 0.3013], ["Si", 0.7477, 0.5011, 0.3003], ["Si", 0.125, 0.125, 0.2622], ["Si", 0.375, 0.375, 0.2622], ["Si", 0.125, 0.625, 0.2622], ["Si", 0.375, 0.875, 0.2622], ["Si", 0.625, 0.125, 0.2622], ["Si", 0.875, 0.375, 0.2622], ["Si", 0.625, 0.625, 0.2622], ["Si", 0.875, 0.875, 0.2622], ["Si", 0.0, 0.0, 0.2248], ["Si", 0.25, 0.25, 0.2248], ["Si", 0.0, 0.5, 0.2248], ["Si", 0.25, 0.75, 0.2248], ["Si", 0.5, 0.0, 0.2248], ["Si", 0.75, 0.25, 0.2248], ["Si", 0.5, 0.5, 0.2248], ["Si", 0.75, 0.75, 0.2248], ["Si", 0.125, 0.375, 0.1873], ["Si", 0.375, 0.125, 0.1873], ["Si", 0.125, 0.875, 0.1873], ["Si", 0.375, 0.625, 0.1873], ["Si", 0.625, 0.375, 0.1873], ["Si", 0.875, 0.125, 0.1873], ["Si", 0.625, 0.875, 0.1873], ["Si", 0.875, 0.625, 0.1873], ["Si", 0.0, 0.25, 0.1498], ["Si", 0.25, 0.0, 0.1498], ["Si", 0.0, 0.75, 0.1498], ["Si", 0.25, 0.5, 0.1498], ["Si", 0.5, 0.25, 0.1498], ["Si", 0.75, 0.0, 0.1498], ["Si", 0.5, 0.75, 0.1498], ["Si", 0.75, 0.5, 0.1498], ["Si", 0.125, 0.125, 0.1124], ["Si", 0.375, 0.375, 0.1124], ["Si", 0.125, 0.625, 0.1124], ["Si", 0.375, 0.875, 0.1124], ["Si", 0.625, 0.125, 0.1124], ["Si", 0.875, 0.375, 0.1124], ["Si", 0.625, 0.625, 0.1124], ["Si", 0.875, 0.875, 0.1124], ["Si", 0.0037, 0.9966, 0.0752], ["Si", 0.2571, 0.2464, 0.0751], ["Si", 0.9948, 0.4992, 0.0754], ["Si", 0.2491, 0.7531, 0.0752], ["Si", 0.5014, 0.0022, 0.0728], ["Si", 0.7498, 0.2498, 0.0732], ["Si", 0.5006, 0.4952, 0.0749], ["Si", 0.7457, 0.7528, 0.0752], ["Si", 0.1254, 0.371, 0.0412], ["Si", 0.3839, 0.1324, 0.0341], ["Si", 0.1197, 0.8678, 0.0362], ["Si", 0.3735, 0.6236, 0.0398], ["Si", 0.6157, 0.3668, 0.0353], ["Si", 0.8812, 0.1212, 0.0374], ["Si", 0.627, 0.8764, 0.0348], ["Si", 0.8669, 0.6244, 0.0388], ["Si", 0.0324, 0.2251, 0.0027], ["Si", 0.2308, 0.0182, 0.0034], ["Si", 0.9919, 0.7342, 0.9977], ["Si", 0.2141, 0.5282, 0.0071], ["Si", 0.4844, 0.2716, 0.9856], ["Si", 0.795, 0.9641, 0.001], ["Si", 0.5124, 0.7272, 0.0016], ["Si", 0.7155, 0.5246, 0.0029], ["O", 0.1857, 0.4838, 0.5177], ["O", 0.2521, 0.4701, 0.9673], ["P", 0.8076, 0.3154, 0.8141], ["P", 0.3903, 0.0208, 0.8296], ["P", 0.831, 0.5001, 0.6822], ["O", 0.7531, 0.0392, 0.9622], ["O", 0.9921, 0.6035, 0.5274], ["O", 0.5745, 0.4691, 0.8317], ["O", 0.7763, 0.4684, 0.9642], ["O", 0.3685, 0.3482, 0.5347], ["O", 0.8188, 0.3064, 0.4697], ["O", 0.4092, 0.7964, 0.7575], ["O", 0.7995, 0.6078, 0.7087], ["O", 0.1093, 0.67, 0.6199], ["O", 0.5034, 0.4765, 0.6307], ["O", 0.3671, 0.9094, 0.6675], ["O", 0.0038, 0.7669, 0.4363], ["O", 0.5696, 0.8673, 0.8824], ["O", 0.2658, 0.0757, 0.7071], ["O", 0.8517, 0.3513, 0.9116], ["O", 0.3191, 0.5198, 0.6722], ["O", 0.9861, 0.2928, 0.9637], ["O", 0.0464, 0.1164, 0.8457], ["O", 0.7957, 0.7926, 0.4119], ["O", 0.5336, 0.296, 0.8001], ["P", 0.1392, 0.7845, 0.4519], ["P", 0.0539, 0.0033, 0.8202], ["O", 0.4432, 0.2466, 0.4247], ["O", 0.914, 0.1741, 0.7282], ["O", 0.943, 0.9688, 0.4089], ["P", 0.5647, 0.3258, 0.8439], ["O", 0.5362, 0.0456, 0.4148], ["O", 0.8173, 0.8484, 0.7931], ["O", 0.1466, 0.6757, 0.4823], ["O", 0.5358, 0.0492, 0.8415], ["O", 0.7351, 0.4035, 0.7861], ["O", 0.0441, 0.6751, 0.8869], ["O", 0.4785, 0.9929, 0.7228], ["P", 0.4304, 0.8065, 0.8767], ["O", 0.6425, 0.4539, 0.9051], ["O", 0.9383, 0.5473, 0.6579], ["Si", 0.9893, 0.5879, 0.6174], ["P", 0.9799, 0.6175, 0.917], ["O", 0.4132, 0.0792, 0.4747], ["P", 0.3549, 0.3997, 0.9454], ["O", 0.3505, 0.2597, 0.9601], ["O", 0.9629, 0.6826, 0.9539], ["O", 0.6214, 0.6327, 0.989], ["P", 0.5888, 0.4291, 0.7886], ["O", 0.3569, 0.87, 0.9082], ["P", 0.7256, 0.8636, 0.7589], ["O", 0.3776, 0.8771, 0.3886], ["O", 0.1664, 0.9407, 0.8107], ["P", 0.3565, 0.3601, 0.4297], ["O", 0.7064, 0.2818, 0.8446], ["P", 0.7626, 0.4665, 0.9215], ["O", 0.603, 0.9214, 0.7747], ["P", 0.9028, 0.546, 0.5594], ["O", 0.1287, 0.1195, 0.9898], ["O", 0.3852, 0.8799, 0.8415], ["O", 0.4312, 0.4698, 0.4144], ["P", 0.8752, 0.1062, 0.7624], ["O", 0.5412, 0.9042, 0.6147], ["O", 0.788, 0.0048, 0.7506], ["O", 0.2971, 0.9513, 0.9678], ["P", 0.9888, 0.3445, 0.9245], ["O", 0.4545, 0.6943, 0.6466], ["O", 0.0656, 0.2664, 0.8986], ["O", 0.5418, 0.4997, 0.7582], ["O", 0.4366, 0.6751, 0.8738], ["O", 0.6472, 0.077, 0.9024], ["P", 0.4628, 0.9176, 0.7587], ["O", 0.4922, 0.2721, 0.8727], ["Si", 0.4286, 0.8384, 0.6302], ["P", 0.3927, 0.5656, 0.6418], ["O", 0.101, 0.6212, 0.004], ["O", 0.6837, 0.7143, 0.7622], ["O", 0.7444, 0.974, 0.848], ["P", 0.0384, 0.1107, 0.8921], ["O", 0.3116, 0.1131, 0.8451], ["O", 0.0698, 0.5408, 0.405], ["P", 0.3389, 0.4482, 0.5099], ["O", 0.861, 0.3863, 0.704], ["O", 0.1163, 0.1305, 0.3868], ["O", 0.8495, 0.9073, 0.4706], ["O", 0.7216, 0.4741, 0.6565], ["P", 0.829, 0.8547, 0.8364], ["O", 0.6458, 0.4009, 0.4315], ["P", 0.6689, 0.6901, 0.7181], ["O", 0.8408, 0.5779, 0.9071], ["O", 0.5304, 0.9796, 0.9561], ["O", 0.5612, 0.3177, 0.6907], ["O", 0.7401, 0.2083, 0.4085], ["O", 0.2108, 0.7438, 0.9493], ["O", 0.067, 0.2918, 0.6876], ["O", 0.6819, 0.1086, 0.6891], ["O", 0.617, 0.2506, 0.6331], ["O", 0.3017, 0.8156, 0.6049], ["P", 0.9931, 0.31, 0.7202], ["O", 0.7936, 0.747, 0.8568], ["P", 0.624, 0.07, 0.9473], ["O", 0.8843, 0.3765, 0.3833], ["O", 0.6165, 0.192, 0.4638], ["O", 0.224, 0.7331, 0.4211], ["P", 0.1329, 0.6132, 0.52], ["O", 0.9083, 0.0946, 0.9017], ["O", 0.9975, 0.4746, 0.5863], ["O", 0.4369, 0.7658, 0.9639], ["P", 0.3763, 0.0268, 0.6906], ["O", 0.3476, 0.4289, 0.9067], ["O", 0.9859, 0.0479, 0.783], ["Si", 0.5962, 0.388, 0.6517], ["O", 0.3982, 0.5654, 0.5015], ["O", 0.1659, 0.9054, 0.4664], ["O", 0.2482, 0.3284, 0.4049], ["P", 0.6233, 0.991, 0.8697], ["P", 0.4969, 0.1297, 0.4479], ["O", 0.5946, 0.204, 0.9588], ["O", 0.7336, 0.8355, 0.7158], ["O", 0.9605, 0.9078, 0.8401], ["P", 0.7173, 0.2822, 0.4453], ["P", 0.316, 0.8257, 0.9487], ["O", 0.0123, 0.3597, 0.7571], ["O", 0.7959, 0.4883, 0.5439], ["O", 0.457, 0.1226, 0.6675], ["O", 0.8858, 0.6531, 0.5896], ["O", 0.3073, 0.3794, 0.4679], ["O", 0.8923, 0.8594, 0.9902], ["O", 0.3229, 0.5749, 0.6031], ["O", 0.1436, 0.0434, 0.9063], ["O", 0.1905, 0.6899, 0.5509], ["P", 0.5883, 0.1838, 0.6719], ["O", 0.4043, 0.0153, 0.7869], ["O", 0.9211, 0.3569, 0.8301], ["O", 0.8061, 0.1874, 0.7913], ["Si", 0.2332, 0.6917, 0.5951], ["P", 0.8927, 0.8653, 0.4352], ["O", 0.478, 0.4208, 0.9698], ["O", 0.633, 0.6171, 0.3965], ["O", 0.0366, 0.4782, 0.9263]]}, "structure_after_r2scan": {"lattice_angstrom": [[10.88, 0.0, 0.0], [0.0, 10.88, 0.0], [0.0, 0.0, 36.304]], "sites_fractional": [["Si", 0.0206, 0.0238, 0.3731], ["Si", 0.212, 0.2339, 0.3711], ["Si", 0.9908, 0.4808, 0.3758], ["Si", 0.2804, 0.7701, 0.3772], ["Si", 0.4805, 0.9802, 0.3763], ["Si", 0.7907, 0.2683, 0.3677], ["Si", 0.588, 0.4727, 0.3961], ["Si", 0.7305, 0.7196, 0.3769], ["Si", 0.1179, 0.3769, 0.3338], ["Si", 0.3722, 0.1264, 0.3404], ["Si", 0.1303, 0.8723, 0.3393], ["Si", 0.3729, 0.6258, 0.3375], ["Si", 0.6289, 0.3772, 0.3384], ["Si", 0.8834, 0.1188, 0.3325], ["Si", 0.6243, 0.8692, 0.3405], ["Si", 0.8772, 0.6225, 0.3393], ["Si", 0.001, 0.2503, 0.2969], ["Si", 0.2514, 0.0003, 0.3008], ["Si", 1.0, 0.75, 0.3015], ["Si", 0.2518, 0.5003, 0.3001], ["Si", 0.4984, 0.2505, 0.3019], ["Si", 0.7463, 0.9938, 0.3003], ["Si", 0.4995, 0.7483, 0.301], ["Si", 0.7518, 0.5035, 0.3004], ["Si", 0.125, 0.125, 0.2622], ["Si", 0.375, 0.375, 0.2622], ["Si", 0.125, 0.625, 0.2622], ["Si", 0.375, 0.875, 0.2622], ["Si", 0.625, 0.125, 0.2622], ["Si", 0.875, 0.375, 0.2622], ["Si", 0.625, 0.625, 0.2622], ["Si", 0.875, 0.875, 0.2622], ["Si", 0.0, 0.0, 0.2248], ["Si", 0.25, 0.25, 0.2248], ["Si", 0.0, 0.5, 0.2248], ["Si", 0.25, 0.75, 0.2248], ["Si", 0.5, 0.0, 0.2248], ["Si", 0.75, 0.25, 0.2248], ["Si", 0.5, 0.5, 0.2248], ["Si", 0.75, 0.75, 0.2248], ["Si", 0.125, 0.375, 0.1873], ["Si", 0.375, 0.125, 0.1873], ["Si", 0.125, 0.875, 0.1873], ["Si", 0.375, 0.625, 0.1873], ["Si", 0.625, 0.375, 0.1873], ["Si", 0.875, 0.125, 0.1873], ["Si", 0.625, 0.875, 0.1873], ["Si", 0.875, 0.625, 0.1873], ["Si", 0.0, 0.25, 0.1498], ["Si", 0.25, 0.0, 0.1498], ["Si", 0.0, 0.75, 0.1498], ["Si", 0.25, 0.5, 0.1498], ["Si", 0.5, 0.25, 0.1498], ["Si", 0.75, 0.0, 0.1498], ["Si", 0.5, 0.75, 0.1498], ["Si", 0.75, 0.5, 0.1498], ["Si", 0.125, 0.125, 0.1124], ["Si", 0.375, 0.375, 0.1124], ["Si", 0.125, 0.625, 0.1124], ["Si", 0.375, 0.875, 0.1124], ["Si", 0.625, 0.125, 0.1124], ["Si", 0.875, 0.375, 0.1124], ["Si", 0.625, 0.625, 0.1124], ["Si", 0.875, 0.875, 0.1124], ["Si", 0.0042, 0.9964, 0.075], ["Si", 0.2588, 0.2441, 0.075], ["Si", 0.9969, 0.4975, 0.0754], ["Si", 0.2506, 0.7515, 0.0747], ["Si", 0.5016, 0.0018, 0.0733], ["Si", 0.7513, 0.2491, 0.0737], ["Si", 0.5003, 0.4968, 0.0751], ["Si", 0.7481, 0.7501, 0.0752], ["Si", 0.1286, 0.3709, 0.0411], ["Si", 0.3853, 0.1295, 0.0337], ["Si", 0.1213, 0.8674, 0.036], ["Si", 0.3744, 0.6225, 0.0384], ["Si", 0.6202, 0.3706, 0.0367], ["Si", 0.8814, 0.1228, 0.037], ["Si", 0.6282, 0.8762, 0.0358], ["Si", 0.8703, 0.6224, 0.0384], ["Si", 0.0363, 0.2243, 0.003], ["Si", 0.2321, 0.0161, 0.0028], ["Si", 0.9942, 0.7343, 0.9983], ["Si", 0.2163, 0.5251, 0.0054], ["Si", 0.4918, 0.274, 0.9905], ["Si", 0.7953, 0.9631, 0.0021], ["Si", 0.517, 0.7284, 0.002], ["Si", 0.7177, 0.5258, 0.0031], ["O", 0.213, 0.5199, 0.5093], ["O", 0.2539, 0.4594, 0.9665], ["P", 0.8315, 0.3452, 0.8072], ["P", 0.416, 0.0336, 0.8307], ["P", 0.8214, 0.5345, 0.679], ["O", 0.7517, 0.0309, 0.9622], ["O", 0.0053, 0.6085, 0.5207], ["O", 0.6032, 0.5134, 0.8188], ["O", 0.7725, 0.4673, 0.9635], ["O", 0.4233, 0.444, 0.531], ["O", 0.8297, 0.297, 0.466], ["O", 0.462, 0.8196, 0.7612], ["O", 0.8099, 0.6527, 0.7027], ["O", 0.0771, 0.7096, 0.6135], ["O", 0.476, 0.542, 0.6428], ["O", 0.2983, 0.9729, 0.6655], ["O", 0.0066, 0.7714, 0.4307], ["O", 0.5843, 0.8809, 0.885], ["O", 0.2257, 0.1171, 0.7164], ["O", 0.8574, 0.3549, 0.9112], ["O", 0.2738, 0.5715, 0.6774], ["O", 0.9916, 0.2973, 0.964], ["O", 0.058, 0.1325, 0.8453], ["O", 0.7914, 0.7925, 0.4124], ["O", 0.569, 0.3503, 0.7819], ["P", 0.1422, 0.7995, 0.4443], ["P", 0.0712, 0.0286, 0.8171], ["O", 0.4513, 0.2421, 0.4231], ["O", 0.9563, 0.2217, 0.7236], ["O", 0.9318, 0.9723, 0.4063], ["P", 0.5794, 0.3679, 0.8275], ["O", 0.5394, 0.039, 0.4151], ["O", 0.7988, 0.9416, 0.7913], ["O", 0.149, 0.725, 0.4824], ["O", 0.5646, 0.0572, 0.8408], ["O", 0.7797, 0.4469, 0.7793], ["O", 0.0371, 0.6812, 0.8859], ["O", 0.4329, 0.0072, 0.7196], ["P", 0.4485, 0.8156, 0.8764], ["O", 0.647, 0.4499, 0.9022], ["O", 0.9122, 0.57, 0.648], ["Si", 0.9721, 0.6092, 0.609], ["P", 0.9775, 0.6241, 0.9169], ["O", 0.4183, 0.0812, 0.4751], ["P", 0.3642, 0.391, 0.947], ["O", 0.3634, 0.2531, 0.9624], ["O", 0.9633, 0.6903, 0.9535], ["O", 0.626, 0.6351, 0.9887], ["P", 0.6358, 0.4805, 0.7764], ["O", 0.3665, 0.8717, 0.907], ["P", 0.7458, 0.925, 0.7491], ["O", 0.3816, 0.8747, 0.3882], ["O", 0.1852, 0.9697, 0.807], ["P", 0.3678, 0.3575, 0.4282], ["O", 0.7175, 0.3168, 0.8336], ["P", 0.7631, 0.4668, 0.9208], ["O", 0.6201, 0.9944, 0.7559], ["P", 0.9167, 0.5386, 0.5505], ["O", 0.1303, 0.1181, 0.9888], ["O", 0.4092, 0.8918, 0.8408], ["O", 0.438, 0.4627, 0.4087], ["P", 0.9104, 0.1468, 0.7557], ["O", 0.5014, 0.9586, 0.6229], ["O", 0.8345, 0.0441, 0.7373], ["O", 0.291, 0.9457, 0.9664], ["P", 0.993, 0.3512, 0.9253], ["O", 0.4014, 0.7547, 0.6546], ["O", 0.074, 0.2775, 0.8991], ["O", 0.6082, 0.5595, 0.7456], ["O", 0.4614, 0.6855, 0.8714], ["O", 0.6502, 0.0956, 0.9046], ["P", 0.479, 0.9502, 0.7558], ["O", 0.4876, 0.3158, 0.8508], ["Si", 0.383, 0.8938, 0.6336], ["P", 0.3542, 0.6215, 0.6493], ["O", 0.1046, 0.6191, 0.0009], ["O", 0.7198, 0.7779, 0.7562], ["O", 0.7711, 0.9823, 0.8572], ["P", 0.0538, 0.1225, 0.8922], ["O", 0.3378, 0.1217, 0.8482], ["O", 0.0626, 0.5318, 0.409], ["P", 0.3681, 0.5014, 0.4991], ["O", 0.8656, 0.4262, 0.7011], ["O", 0.1154, 0.1313, 0.3873], ["O", 0.8603, 0.9046, 0.4702], ["O", 0.6972, 0.5037, 0.6611], ["P", 0.8371, 0.8839, 0.8293], ["O", 0.6513, 0.3973, 0.4309], ["P", 0.6861, 0.7443, 0.7127], ["O", 0.8383, 0.5825, 0.9074], ["O", 0.5217, 0.9974, 0.9559], ["O", 0.5244, 0.3643, 0.6983], ["O", 0.7386, 0.204, 0.4059], ["O", 0.2271, 0.7316, 0.946], ["O", 0.0784, 0.3567, 0.6798], ["O", 0.6354, 0.1534, 0.6928], ["O", 0.5644, 0.3018, 0.6391], ["O", 0.2709, 0.8586, 0.6035], ["P", 0.0126, 0.3665, 0.7144], ["O", 0.8069, 0.758, 0.8373], ["P", 0.625, 0.0791, 0.9499], ["O", 0.8829, 0.3741, 0.382], ["O", 0.6233, 0.188, 0.4628], ["O", 0.2249, 0.7245, 0.4176], ["P", 0.1435, 0.6389, 0.5155], ["O", 0.9254, 0.1004, 0.9025], ["O", 0.0126, 0.4927, 0.5816], ["O", 0.448, 0.7734, 0.9636], ["P", 0.3267, 0.0703, 0.6946], ["O", 0.3629, 0.4119, 0.9077], ["O", 0.0125, 0.0907, 0.7797], ["Si", 0.5599, 0.4375, 0.6599], ["O", 0.4023, 0.6097, 0.4776], ["O", 0.1698, 0.9291, 0.4485], ["O", 0.2513, 0.3234, 0.4075], ["P", 0.6414, 0.0038, 0.8729], ["P", 0.5023, 0.1262, 0.4476], ["O", 0.6094, 0.2114, 0.9641], ["O", 0.7481, 0.8843, 0.7058], ["O", 0.9737, 0.9269, 0.8309], ["P", 0.7232, 0.2763, 0.4434], ["P", 0.3241, 0.8231, 0.9476], ["O", 0.0346, 0.4214, 0.7503], ["O", 0.8306, 0.4574, 0.5331], ["O", 0.4067, 0.1758, 0.6748], ["O", 0.8691, 0.6472, 0.5769], ["O", 0.3392, 0.3846, 0.4681], ["O", 0.8932, 0.8598, 0.9912], ["O", 0.2996, 0.6192, 0.6084], ["O", 0.1626, 0.0571, 0.9045], ["O", 0.1904, 0.7112, 0.549], ["P", 0.5402, 0.2316, 0.6776], ["O", 0.4268, 0.0381, 0.7874], ["O", 0.9457, 0.368, 0.8258], ["O", 0.8232, 0.2221, 0.7816], ["Si", 0.2114, 0.7299, 0.594], ["P", 0.8928, 0.8664, 0.4334], ["O", 0.4809, 0.4224, 0.9724], ["O", 0.6368, 0.6139, 0.3949], ["O", 0.0367, 0.4862, 0.9266]]}, "definitions": "The barrier for holes is the channel's valence edge less the insulator's, and that for electrons is the insulator's conduction edge less the channel's. By our own rule, the glass's valence edge passes over one filled level for every 20 anions, which in oxides usually puts it 0.2 to 0.7 eV under the highest, and with nitrogen can put it further. Its conduction edge passes over up to as many empty levels that are spread over fewer than ten atoms.", "notes_on_the_results": {"why_null": "Most of this design's stacks have no gap, so charge can cross their interfaces and pin the line-up. The mean barriers are left null, as are those of each stack with no gap."}, "run_times": ["r²SCAN and HSE06 on the channel's crystal in our DFT code (8 atoms): 26 s on 16 vCPUs (Intel Xeon).", "melt, quench and vibrations of the glass with PET-MAD, 6 runs (107 atoms): 1,215 to 2,774 s each on 4 vCPUs (AMD EPYC, Intel Xeon).", "r²SCAN relaxation of the glass in our DFT code, 6 runs (107 atoms): 667 to 1,378 s each on 16 vCPUs (AMD EPYC, Intel Xeon).", "levels of the glass in our DFT code, once with HSE06 and twice with dielectric-dependent PBE0, 6 runs (107 atoms): 243 to 469 s each on 16 vCPUs (AMD EPYC, Intel Xeon).", "melt and quench of the insulator on the channel with PET-MAD, 10 runs (228 atoms): 528 to 1,552 s each on 16 vCPUs (AMD EPYC, Intel Xeon).", "r²SCAN relaxation of the stack in our DFT code, 10 runs (228 atoms): 185 to 656 s each on 16 vCPUs (AMD EPYC, Intel Xeon)."]}